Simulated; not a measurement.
{"formula": "MnPdPt4As", "space_group": "P4/mmm", "property": "magnetic ground state among collinear orders", "method": {"name": "r²SCAN", "program": "dft", "known_error": "On metals of V to Ni other than oxides and halides in our tests, it told rightly whether a magnet has a net moment or is an antiferromagnet in 82 of 96, made strong magnets' net moments 14% too large on average, and gave moments to 13 of 22 that have no magnetic order. Its competing phases and elements may have used any of our builds. Put on one zero, their energies agreed within 0.13 meV per atom in nine of ten, but about one magnetic run in fifty ended in another state."}, "notes": ["The moments are spins alone, and a site's is that within a sphere whose radius is about 0.4 of its atom's shortest bond.", "The values with spin–orbit coupling rest on a further run, with no atom moved and the spins started along c. All the others leave it out.", "The polarisation is averaged over about 0.1 eV.", "Moments that are too large can reverse the polarisation's sign, as they do in iron.", "In our tests r²SCAN made most magnetic metals' net moments too large, a few by over half. A weak moment can be several times too large, and even a large one may not be real."], "caution": "Some of these results are doubtful; see the notes after them.", "structure": {"cell": {"a": 3.948, "c": 7.069}, "sites": [["Mn", "1a", 0, 0, 0], ["Pd", "1c", 0.5, 0.5, 0], ["Pt", "4i", 0, 0.5, 0.2777], ["As", "1d", 0.5, 0.5, 0.5]], "relaxed_in": "r²SCAN", "starting_structure": "a calculated one from the Open Quantum Materials Database"}, "values": {"magnetic_order": "ferromagnetic", "kind_of_order_is_decided_in_this_method": true, "net_moment_μB_per_formula_unit": 4.65, "magnetisation_T": 0.49, "site_moments_μB": {"Mn": 4.21, "Pd": 0.14, "Pt": 0.08}, "spin_polarisation_at_fermi_level_percent": 31, "with_spin_orbit": {"sizes_of_spin_moments_μB": {"Mn": 4.19}, "net_spin_moment_μB_per_formula_unit": 4.63}, "without_it_on_the_same_k_points": {"sizes_of_spin_moments_μB": {"Mn": 4.2}, "net_spin_moment_μB_per_formula_unit": 4.66}, "list_of_orders": [{"order": "parallel spins", "energy_meV_per_magnetic_atom": 0}, {"order": "spins opposed in none of the Mn–Mn pairs at 3.95 Å and half at 7.07 Å", "energy_meV_per_magnetic_atom": 9.7}, {"order": "spins opposed in none of the Mn–Mn pairs at 3.95 Å and all at 7.07 Å", "energy_meV_per_magnetic_atom": 22}, {"order": "spins opposed in half of the Mn–Mn pairs at 3.95 Å and all at 7.07 Å", "energy_meV_per_magnetic_atom": 41}, {"order": "spins opposed in all of the Mn–Mn pairs at 3.95 Å and none at 7.07 Å", "energy_meV_per_magnetic_atom": 58}]}, "ground_state": {"method": "r²SCAN", "program": "dft", "energy_above_hull_meV_per_atom": 17}, "notes_on_the_results": {"notes": ["By their coarse meshes of k-points, the list's energies can be several meV off.", "This is the lowest state found from seven collinear starts. The list's distances and energies, per Mn, are from rougher runs with fewer k-points, on the structure relaxed from parallel spins. With the two compared states relaxed and with the full k-points, the best other state of short period (spins opposed in none of the pairs at 3.95 Å and all at 7.07 Å) lies 32 meV per Mn higher. An order that turns over less often, as with two layers up and two down, or unevenly, as with one spin in four, lies closer to parallel spins, at +23 meV per Mn with the full k-points, but isn't counted as the best other state. The list leaves out further states, from +47 up."]}}